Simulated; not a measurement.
{"formula": "Zr2Pd2InBi", "space_group": "I-42d", "property": "large polarons", "method": {"name": "r²SCAN, by Fröhlich's model and Feynman's solution of it, from the band masses, the Born charges and the vibrations at Γ", "program": "dft", "known_error": "In our tests on six simple semiconductors and halides, the electrons' coupling lay within 20% of the value that follows from measurements in five (listed by Devreese, arXiv:cond-mat/0004497) and was half of it in CuCl (whose measured phonon we took from memory), and holes, edges of d or f bands and compounds of Pb, Bi or Po weren't tested."}, "notes": ["Spin–orbit coupling is left out. Where an edge is made of the levels of In or Bi, other than s levels, it can change that carrier's mass severalfold, and the other values change with the mass.", "Masses are in electron masses, at the polar phonons' energy from each band edge, and α is the Fröhlich coupling. The model leaves out short-range forces, which can trap a carrier whatever its α.", "Here k is in the reciprocal vectors of the cell that is given.", "The remaining notes are on the crystal's structure and ground state.", "Without spin–orbit coupling, the gap in r²SCAN of a compound of Pb, Bi or Po can be far wider than the real one, as it is in PbTe and Bi₂Te₃."], "caution": "Some of these results are doubtful; see the notes after them.", "values": {"electron_frohlich_coupling": null, "electron_polaron_binding_meV": null, "electron_polaron_mass_m_e": null, "hole_frohlich_coupling": 0.19, "hole_polaron_binding_meV": 4.7, "hole_polaron_mass_m_e": 0.98, "mean_longitudinal_polar_phonon_meV": 25}, "structure": {"cell": {"a": 6.414, "c": 12.87}, "sites": [["Zr", "8c", 0, 0, 0.2447], ["Pd", "8d", 0.247, 0.25, 0.125], ["In", "4a", 0, 0, 0], ["Bi", "4b", 0, 0, 0.5]], "relaxed_in": "r²SCAN", "starting_structure": "a calculated one from the Open Quantum Materials Database"}, "ground_state": {"method": "r²SCAN", "program": "dft", "energy_above_hull_meV_per_atom": 0, "magnetic_order": "none"}, "notes_on_the_results": {"notes": ["ε∞ is 20.88 and ε₀ is 25.1, and 1/ε∞ − 1/ε₀, as a mean over directions, is 0.00802. The longitudinal polar modes that screen most lie at about 25 meV.", "Electrons, at Γ: the conductivity mass is 0.57, and α uses ⟨√m⟩² = 0.62. Summed over the polar modes, α is 0.15, and with a mean phonon of 25 meV the length √(ħ/2mω) is 15.7 Å. The polaron is bound by 3.7 meV, and its mass is 0.59. With the band's anisotropy, the coupling is taken to add to the polaron's mass as α = 0.16 would in a round band. By direction and band, the masses run from about 0.42 to 1.6 or more, so one mass stands for them only roughly. None of these numbers for the electrons counts as a value, since in r²SCAN another valley at a point near k = (0.11, 0, 1), or a flat stretch of the band, lies within 0.05 eV of their edge, and the model leaves that out.", "Holes, at Γ: the conductivity mass is 0.95, and α uses ⟨√m⟩² = 1.0, over 3 bands. Summed over the polar modes, α is 0.19, and with a mean phonon of 25 meV the length √(ħ/2mω) is 12.2 Å. The polaron is bound by 4.7 meV, and its mass is 0.98. By direction and band, the masses run from about 0.31 to 4.8 or more, so one mass stands for them only roughly.", "With so narrow a calculated gap, ε∞ and a light band's mass can be far off, and the polarons' values with them."]}, "run_times": {"this_property": ["r²SCAN DFPT Γ-point phonons, permittivity and Born charges with their ground state (12 atoms, 147 k-points, further k-points of its own for the field's response): 99 s on 16 vCPUs (AMD EPYC).", "r²SCAN single point with band energies, 4 runs (12 atoms, 5×5×5 k-mesh): from 22 s (bands at 3 k-points) to 63 s (bands at 49 k-points) on 4 vCPUs (Intel Xeon), summing to 2.3 min.", "Together these used 36 vCPU-minutes."]}}